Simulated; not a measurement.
{"formula": "HfTiCSe", "space_group": "R3m", "property": "Bader charges", "method": {"name": "r²SCAN, with Bader's analysis of the density", "program": "our DFT code", "known_error": "In our tests on over 100 crystals, our DFT code's and VASP's mean charges of an element differed by 0.01 e in the median, and by about 0.3 e at most, in perchlorates, where our DFT code's match a calculation with all the electrons."}, "notes": ["A Bader charge is not an oxidation state: in a salt it's usually smaller, and in an alloy it also counts how the atoms share the space.", "Our own script averages the atoms' charges, and gives any maximum of the density on a bond between two like atoms of a non-metal or metalloid to those atoms.", "Electrons between the atoms, as in an electride, count as an atom's unless the density has a maximum there.", "The values leave out spin–orbit coupling."], "values": {"mean_charges_e": {"Hf": 1.86, "Ti": 1.53, "C": -2.17, "Se": -1.22}, "mean_basin_volumes_Å3": {"Hf": 12.2, "Ti": 10.0, "C": 14.4, "Se": 22.3}}, "structure": {"cell": {"a": 3.344, "c": 18.224}, "sites": [["Hf", "3a", 0, 0, 0], ["Ti", "3a", 0, 0, 0.207], ["C", "3a", 0, 0, 0.6047], ["Se", "3a", 0, 0, 0.4417]], "relaxed_in": "r²SCAN", "starting_structure": "a calculated one from the Alexandria database"}, "ground_state": {"method": "r²SCAN", "program": "our DFT code", "energy_above_hull_meV_per_atom": 55, "magnetic_order": "none"}, "run_times": {"this_property": ["Our DFT code, r²SCAN single point with Bader charges (4 atoms, 4,000 k-points): 2.0 min on 4 vCPUs (Intel Xeon)."]}}